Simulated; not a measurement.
{"formula": "Hf2MnAu", "space_group": "P4/mmm", "property": "orbital make-up of the electronic states", "method": {"name": "r²SCAN, with Löwdin's projections of the states", "program": "our DFT code", "known_error": "In our tests on 61 crystals, our DFT code and VASP agreed within 0.05 eV on a centre and 1 point on a share nine times in ten, but another choice of orbitals often changes a share by 10 to 60% of itself, and typically moves a centre by 0.1 eV, or by 0.3 for an early metal's d and 0.7 for a metal's p."}, "notes": ["Our DFT code projects the states on free atoms' orbitals, made orthogonal by Löwdin's method, and our own script averages over energy, so counts and shares are approximate.", "A shell's centre is the mean energy of the middle 80% of its filled states, over all its element's atoms, and its marks are the means around their 10% and 90% points. Its count includes its share of the bonds, so a formally empty shell has one too.", "Energies are from the Fermi level, and states are counted down to −12 eV, or −17 for Hf 5d. A shell may have gaps between its marks, so its centre is a mean and needn't be a level. Weight in a distant band can pull a mark far out, and the centre too.", "Densities of states are of both spins, and are converged to about 5%, except beside narrow peaks and in dips. Those at the Fermi level are averaged over about 0.1 eV, so beside a steep edge they take in its tail.", "The rest of the states lies in shells that aren't named, such as most elements' outer s, or in no orbital, as between the atoms. Most metals' empty p shells aren't projected on, so their neighbours' counts and shares take in part of that weight.", "These states are calculated without spin–orbit coupling, which would split Au 5d and Hf 5d.", "The remaining notes are on the crystal's structure and ground state.", "r²SCAN can give a metal moments that are too large, or that the real one lacks, and can choose the wrong order."], "values": {"filled_shells": {"Hf 5d": {"electrons_per_atom": 3.1, "centre_eV": -2.31, "lower_mark_eV": -5.6, "upper_mark_eV": -0.4}, "Mn 3d": {"electrons_per_atom": 5.7, "centre_eV": -2.46, "lower_mark_eV": -3.5, "upper_mark_eV": -0.7}, "Au 5d": {"electrons_per_atom": 9.5, "centre_eV": -5.45, "lower_mark_eV": -6.3, "upper_mark_eV": -3.8}}, "states_at_the_fermi_level_per_eV_per_atom": 0.58, "mean_states_per_eV_per_atom_in_ranges_from_the_fermi_level": {"−1.5 to 0 eV": 0.76, "−0.3 to 0 eV": 0.61, "0 to 0.3 eV": 0.64, "0 to 1.5 eV": 0.84}, "shares_at_the_fermi_level_percent": {"Hf 5d": 49, "Mn 3d": 22, "Au 5d": 4, "the rest": 24}, "states_at_the_fermi_level_per_eV_per_atom_of_its_element": {"Hf 5d": 0.58, "Mn 3d": 0.52, "Au 5d": 0.098}}, "structure": {"cell": {"a": 3.222, "c": 7.133}, "sites": [["Hf", "2g", 0, 0, 0.2372], ["Mn", "1c", 0.5, 0.5, 0], ["Au", "1d", 0.5, 0.5, 0.5]], "relaxed_in": "r²SCAN", "starting_structure": "a calculated one from the Alexandria database"}, "ground_state": {"method": "r²SCAN", "program": "our DFT code", "energy_above_hull_meV_per_atom": 91, "magnetic_order": "antiferromagnetic"}, "notes_on_the_results": {"notes": ["Within 1.5 eV of the Fermi level the density of states, per eV and atom and averaged over about 0.1 eV, is highest (1.47) at +0.95 eV. It stays above half of that from +0.33 to +1.13 eV. Within 1.5 eV of the Fermi level it is lowest (0.46) at +1.35 eV."]}, "run_times": {"this_property": ["Our DFT code, r²SCAN single point with density of states (8 atoms, 363 k-points, 2,000-point k-mesh for the density of states, spin-polarised): 34 s on 16 vCPUs (AMD EPYC)."]}}